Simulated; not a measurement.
{"formula": "ScMn4Pd15", "space_group": "P4/mmm", "property": "relaxed structure and formation energy", "method": {"name": "r²SCAN", "program": "dft", "known_error": "On magnetic metals in our tests, it missed measured formation enthalpies by 0.08 eV per atom and volumes by 2% on average. Its competing phases and elements may have used any of our builds. Put on one zero, their energies agreed within 0.13 meV per atom in nine of ten, but about one magnetic run in fifty ended in another state."}, "notes": ["A learned potential took the relaxation's first steps, and DFT finished it. No distortion of lower symmetry was looked for, except any that an order of spins or orbitals brings, so the crystal may be unstable against one.", "The hull is built from a list of measured and predicted phases of these elements, in the same method. Most of those were relaxed by a learned potential and then loosely by DFT, which in a few left the potential's cell as it was.", "In our tests the cohesive energies of 22 transition metals missed by 0.4 eV per atom on average, and a compound carries its elements' errors in proportion.", "The states at the Fermi level are averaged over about 0.1 eV.", "A label such as Mn1 counts that element's sites, in the structure's order.", "The formation energy is relative to hcp Sc (ferromagnetic in r²SCAN, unlike the real metal; the moments lower that metal by about 40 meV per Sc atom), antiferromagnetic δ-Mn (lower in r²SCAN than its usual form) and fcc Pd (ferromagnetic in r²SCAN, unlike the real metal; the moments lower that metal by about 10 meV per Pd atom).", "Our list of phases has no other structure of this formula, so none was compared.", "r²SCAN can give a metal moments that are too large, or that the real one lacks, and can choose the wrong order."], "values": {"formation_energy_eV_per_atom": -0.46, "energy_above_hull_meV_per_atom": 5, "cohesive_energy_eV_per_atom": 4.38, "band_gap_eV": 0.0, "states_at_fermi_level_per_eV_per_atom": 0.74, "unenhanced_sommerfeld_coefficient_mJ_per_K2_per_mol_of_atoms": 1.74, "density_g_per_cm3": 10.28, "volume_Å3_per_atom": 15.03, "magnetic_order": "antiferromagnetic", "kind_of_order_is_decided_in_this_method": true, "net_moment_μB_per_formula_unit": 0.0, "dimensions_of_bonding": 3, "is_polar": false, "nearest_neighbours_Å": {"Mn–Pd": 2.75, "Pd–Pd": 2.75, "Sc–Pd": 2.77}, "neighbours": {"Sc": "12 Pd (4 at 2.77 and 8 at 2.81 Å) [cuboctahedron]", "Mn1 and Mn2": "12 Pd at 2.75 to 2.77 Å [cuboctahedron]", "Pd1": "4 Sc at 2.77 Å and 8 Pd at 2.81 Å [cuboctahedron]", "Pd2, Pd3, Pd4 and Pd6": "8 Pd at 2.75 to 2.77 Å and 4 Mn at 2.75 to 2.77 Å [cuboctahedron]", "Pd5": "8 Pd (2 at 2.76, 4 at 2.77 and 2 at 2.81 Å), 2 Mn at 2.77 Å and 2 Sc at 2.81 Å [cuboctahedron]"}, "shortest_distances_of_other_pairs_Å": {"Mn–Mn": 3.87, "Sc–Sc": 3.92, "Sc–Mn": 3.98}, "lowest_mixture_of_other_formulas": [{"formula": "MnPd3", "space_group": "I4/mmm", "share_of_atoms": 0.8, "formation_energy_eV_per_atom": -0.364, "structure_is_from": "the Materials Project"}, {"formula": "ScPd3", "space_group": "Pm-3m", "share_of_atoms": 0.2, "formation_energy_eV_per_atom": -0.867, "structure_is_from": "the Materials Project"}], "energy_above_that_mixture_meV_per_atom": 5}, "structure": {"cell": {"a": 3.919, "c": 19.568}, "sites": [["Sc", "1a", 0, 0, 0], ["Mn", "2g", 0, 0, 0.2031], ["Mn", "2g", 0, 0, 0.4007], ["Pd", "1c", 0.5, 0.5, 0], ["Pd", "2e", 0, 0.5, 0.5], ["Pd", "2h", 0.5, 0.5, 0.2023], ["Pd", "2h", 0.5, 0.5, 0.4011], ["Pd", "4i", 0, 0.5, 0.1029], ["Pd", "4i", 0, 0.5, 0.3019]], "relaxed_in": "r²SCAN", "before_relaxation": {"source": "a guess, made by putting other elements into another crystal's structure, and relaxing or resizing it with learned potentials", "space_group": "P4/mmm", "cell": {"a": 3.924, "c": 19.6}, "sites": [["Sc", "1a", 0, 0, 0], ["Mn", "2g", 0, 0, 0.2025], ["Mn", "2g", 0, 0, 0.4009], ["Pd", "1c", 0.5, 0.5, 0], ["Pd", "2e", 0, 0.5, 0.5], ["Pd", "2h", 0.5, 0.5, 0.2021], ["Pd", "2h", 0.5, 0.5, 0.4011], ["Pd", "4i", 0, 0.5, 0.1031], ["Pd", "4i", 0, 0.5, 0.3018]]}}, "notes_on_the_results": {"notes": ["The relaxed crystal is itself among the listed phases, one built by analogy with a form of ScMg₄Pd₁₅."]}, "run_times": {"relaxation_and_ground_state": ["The learned potential PET-OMat, first guess at the structure, which DFT may not use (20 atoms): 10 s on 4 vCPUs (Intel Xeon).", "r²SCAN single point (20 atoms, 32 k-points, spin-polarised): 44 s on 4 vCPUs (Intel Xeon).", "r²SCAN single point, 33 runs (spin-polarised): from 8 s (20 atoms, 128 k-points, light settings) to 2.9 min (80 atoms, 32 k-points, light settings) on 16 vCPUs, summing to 29 min.", "r²SCAN relaxation (20 atoms, 128 k-points, spin-polarised, 4 steps): 16 s on 16 vCPUs (Intel Xeon).", "r²SCAN single point with band energies (40 atoms, 392 k-points, bands at 70 k-points, spin-polarised): 3.5 min on 16 vCPUs (Intel Xeon).", "Together these used 8.7 vCPU-hours."]}}